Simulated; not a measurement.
{"material": "amorphous Sc₀.₇Zr₀.₃O₁.₆₅ on In₂AsP", "family": "amorphous insulators on silicon, germanium and other cubic channels", "design": {"channel": "In2AsP", "host": "Sc", "guest": "Zr", "share": 0.3, "nitrogen": 0}, "what": "one cell of amorphous Sc₀.₇Zr₀.₃O₁.₆₅", "formula": "Sc28Zr12O66", "method": "Quenched from the melt with the learned potential PET-MAD, which also gave the vibrations, and relaxed with its cell in r²SCAN (our DFT code). The gap with vibrations is from one snapshot, so its difference from the gap at rest is noisy. A gap is at Γ. It passes over one filled level for every 20 anions, and up to as many empty ones that are spread over fewer than ten atoms. The optical permittivity is from r²SCAN in VASP.", "check_against_measurements": {"summary": "This method failed its check, against internal photoemission from one group on 12 channels and photoemission from seven groups on silicon. Between channels, a change in the insulator's conduction edge over the channel's valence edge was 0.68 eV off (root mean square), where 0.5 was allowed and predicting no change gives 0.70. A change of insulator was 0.69 eV off for electrons, against 0.64, and 0.87 for holes, against 0.92. Without silica, both were about twice as far off as predicting no change. Against internal photoemission, the conduction edges of insulators other than silica lay 0.5 eV too low on silicon, on average, and 0.5 eV too high on germanium. Barriers for holes were 0.7 eV too high on average, and Al₂O₃'s and HfO₂'s on silicon 0.9 to 2.3 eV too high. Nine of the alloy channels weren't compared, SiGe among them. The channel's gap, which the barrier for electrons subtracts, is unchecked, as are the density, the permittivity and the bonds.", "properties": {}}, "caveats": ["By our own rule, a cell is partly crystallised if its cations' strongest Bragg peak is over half a perfect crystal's. Glassy ones have 0.15 to 0.4 of it, and some lie between.", "The hybrid's gaps of these glasses can miss those of real films by about 2 eV either way. Silica's is 9.9 eV against a measured 8.9 (Afanas'ev and Stesmans, 2000)."], "quench_ps": 13.8, "partly_crystallised": false, "density_g_cm3": 4.046, "optical_permittivity_zz": 4.134, "gap_ev": {"r2scan": 4.4, "hse06": 5.557, "dielectric_dependent_pbe0": 6.245, "dielectric_dependent_pbe0_with_vibrations": 5.924}, "cations": {"Sc": {"anions_around": 5.893, "median_bond_angstrom": 2.113}, "Zr": {"anions_around": 6.0, "median_bond_angstrom": 2.098}}, "largest_force_left_ev_angstrom": 0.055, "structure_from_learned_potential": {"lattice_angstrom": [[11.23, 0.0, 0.0], [0.0, 11.23, 0.0], [0.0, 0.0, 11.23]], "sites_fractional": [["O", 0.2259, 0.3079, 0.0267], ["O", 0.4331, 0.7401, 0.5983], ["O", 0.0899, 0.4906, 0.704], ["O", 0.3618, 0.9924, 0.4792], ["O", 0.5259, 0.8865, 0.3111], ["O", 0.0054, 0.8213, 0.0025], ["Sc", 0.5566, 0.8256, 0.7173], ["Sc", 0.5072, 0.4932, 0.2126], ["Sc", 0.2892, 0.5809, 0.372], ["Sc", 0.8145, 0.23, 0.5122], ["Sc", 0.6047, 0.8181, 0.1668], ["Sc", 0.1385, 0.8769, 0.8493], ["Sc", 0.5369, 0.0653, 0.5584], ["O", 0.333, 0.4435, 0.7948], ["O", 0.0296, 0.8269, 0.256], ["O", 0.4237, 0.7974, 0.1176], ["Sc", 0.0251, 0.6897, 0.3808], ["O", 0.4724, 0.5746, 0.3902], ["O", 0.2214, 0.2521, 0.614], ["Sc", 0.0517, 0.0041, 0.26], ["O", 0.0127, 0.102, 0.6812], ["O", 0.0325, 0.4604, 0.9824], ["Zr", 0.3878, 0.6782, 0.9859], ["Sc", 0.5211, 0.7588, 0.4369], ["O", 0.2387, 0.7822, 0.9556], ["O", 0.6165, 0.6455, 0.1951], ["O", 0.6775, 0.1164, 0.4633], ["O", 0.6612, 0.0578, 0.1894], ["O", 0.029, 0.3825, 0.1996], ["Zr", 0.3627, 0.5956, 0.6888], ["Zr", 0.7793, 0.0441, 0.0424], ["Sc", 0.1334, 0.4052, 0.5449], ["O", 0.8873, 0.1532, 0.3508], ["Sc", 0.5031, 0.133, 0.8499], ["O", 0.9161, 0.6788, 0.5349], ["O", 0.8739, 0.2055, 0.9946], ["O", 0.1093, 0.8114, 0.5112], ["O", 0.7872, 0.4289, 0.0788], ["Sc", 0.2454, 0.1048, 0.0718], ["O", 0.4114, 0.1017, 0.0116], ["O", 0.9759, 0.3288, 0.489], ["O", 0.6414, 0.1438, 0.9737], ["Zr", 0.6183, 0.499, 0.4764], ["Sc", 0.1589, 0.4273, 0.8571], ["O", 0.5267, 0.4611, 0.6408], ["Zr", 0.0366, 0.666, 0.6626], ["O", 0.4829, 0.5323, 0.0336], ["Sc", 0.8585, 0.8124, 0.8655], ["O", 0.1632, 0.0432, 0.9176], ["O", 0.0904, 0.1569, 0.1705], ["Sc", 0.2777, 0.8446, 0.56], ["O", 0.2203, 0.7061, 0.6989], ["O", 0.5473, 0.2097, 0.6805], ["Zr", 0.1839, 0.1342, 0.7549], ["O", 0.8246, 0.6575, 0.0395], ["O", 0.8928, 0.992, 0.1733], ["O", 0.9985, 0.8408, 0.7334], ["O", 0.527, 0.3222, 0.1165], ["O", 0.7876, 0.2086, 0.6924], ["O", 0.1244, 0.565, 0.4577], ["Sc", 0.6766, 0.3223, 0.9924], ["O", 0.1178, 0.0707, 0.4161], ["O", 0.6704, 0.6634, 0.4929], ["O", 0.7303, 0.3805, 0.55], ["O", 0.8538, 0.0034, 0.8719], ["O", 0.326, 0.7666, 0.3882], ["Sc", 0.5141, 0.1484, 0.1467], ["Sc", 0.7645, 0.014, 0.3411], ["Sc", 0.7768, 0.798, 0.5591], ["Zr", 0.9043, 0.1638, 0.8106], ["O", 0.4306, 0.2275, 0.4933], ["O", 0.066, 0.2608, 0.8468], ["Sc", 0.0259, 0.9599, 0.5697], ["Zr", 0.8763, 0.7949, 0.1572], ["O", 0.2073, 0.964, 0.69], ["Sc", 0.1788, 0.4807, 0.1379], ["O", 0.9223, 0.6401, 0.8081], ["Sc", 0.3587, 0.9049, 0.276], ["O", 0.7362, 0.8668, 0.0302], ["O", 0.609, 0.8853, 0.5475], ["O", 0.2577, 0.5417, 0.9848], ["Sc", 0.4003, 0.3866, 0.973], ["Zr", 0.8729, 0.5223, 0.9369], ["O", 0.7721, 0.4012, 0.8481], ["Sc", 0.7652, 0.5467, 0.2053], ["O", 0.6583, 0.4421, 0.3115], ["O", 0.208, 0.9454, 0.1696], ["O", 0.5079, 0.9888, 0.7426], ["O", 0.3609, 0.1076, 0.2504], ["O", 0.1655, 0.6397, 0.2214], ["O", 0.871, 0.937, 0.4901], ["O", 0.3118, 0.4779, 0.5584], ["Zr", 0.0304, 0.2642, 0.3312], ["O", 0.3438, 0.2059, 0.7984], ["O", 0.7519, 0.8389, 0.2781], ["O", 0.5416, 0.3314, 0.8723], ["Sc", 0.0323, 0.2803, 0.0462], ["Sc", 0.6628, 0.3476, 0.7161], ["Sc", 0.1476, 0.7848, 0.1119], ["O", 0.1963, 0.3081, 0.3849], ["O", 0.7322, 0.7968, 0.7368], ["O", 0.3291, 0.4715, 0.2328], ["Zr", 0.395, 0.3169, 0.6529], ["O", 0.461, 0.6952, 0.8249], ["O", 0.897, 0.6415, 0.2669], ["Zr", 0.2915, 0.1553, 0.4132]]}, "structure_after_r2scan": {"lattice_angstrom": [[11.457, -0.048, 0.277], [-0.048, 11.094, -0.173], [0.277, -0.173, 11.018]], "sites_fractional": [["O", 0.2208, 0.3439, 0.02], ["O", 0.4355, 0.7413, 0.5967], ["O", 0.0891, 0.492, 0.7186], ["O", 0.3592, 0.9932, 0.4781], ["O", 0.5265, 0.8897, 0.3112], ["O", 0.0163, 0.8098, 0.9953], ["Sc", 0.5591, 0.8251, 0.7097], ["Sc", 0.4999, 0.4901, 0.2129], ["Sc", 0.2885, 0.5771, 0.39], ["Sc", 0.8156, 0.2259, 0.5064], ["Sc", 0.61, 0.8239, 0.1607], ["Sc", 0.1423, 0.8736, 0.8487], ["Sc", 0.5357, 0.0603, 0.5471], ["O", 0.3339, 0.4616, 0.815], ["O", 0.0265, 0.8218, 0.2501], ["O", 0.4365, 0.8098, 0.1103], ["Sc", 0.0267, 0.6842, 0.3746], ["O", 0.47, 0.5646, 0.3991], ["O", 0.2285, 0.2448, 0.6107], ["Sc", 0.0471, 0.9989, 0.2633], ["O", 0.0177, 0.1113, 0.6833], ["O", 0.0158, 0.463, 0.9913], ["Zr", 0.3852, 0.6871, 0.9865], ["Sc", 0.5259, 0.7506, 0.4254], ["O", 0.2577, 0.8149, 0.9584], ["O", 0.601, 0.649, 0.1996], ["O", 0.6783, 0.1164, 0.4548], ["O", 0.6608, 0.0521, 0.1873], ["O", 0.0361, 0.3788, 0.2074], ["Zr", 0.3657, 0.5998, 0.6932], ["Zr", 0.7836, 0.0457, 0.0395], ["Sc", 0.1319, 0.3999, 0.5589], ["O", 0.8957, 0.1483, 0.3453], ["Sc", 0.503, 0.1317, 0.8432], ["O", 0.9165, 0.6816, 0.5335], ["O", 0.8703, 0.2116, 0.0045], ["O", 0.1163, 0.8113, 0.5074], ["O", 0.7656, 0.4399, 0.0711], ["Sc", 0.2474, 0.0747, 0.0778], ["O", 0.4046, 0.1304, 0.0085], ["O", 0.9786, 0.3233, 0.4991], ["O", 0.638, 0.1305, 0.9702], ["Zr", 0.6161, 0.4918, 0.4748], ["Sc", 0.1595, 0.4542, 0.8777], ["O", 0.5236, 0.4599, 0.645], ["Zr", 0.0393, 0.6634, 0.6537], ["O", 0.4451, 0.5259, 0.0382], ["Sc", 0.8555, 0.8159, 0.8502], ["O", 0.1627, 0.0462, 0.9218], ["O", 0.1007, 0.1504, 0.1659], ["Sc", 0.2793, 0.8447, 0.5636], ["O", 0.2207, 0.711, 0.7066], ["O", 0.5445, 0.2074, 0.6727], ["Zr", 0.1816, 0.1406, 0.7626], ["O", 0.8183, 0.6564, 0.0394], ["O", 0.8943, 0.9885, 0.1681], ["O", 0.0018, 0.8415, 0.7303], ["O", 0.5275, 0.3193, 0.1178], ["O", 0.7821, 0.1945, 0.6825], ["O", 0.1185, 0.5665, 0.4844], ["Sc", 0.6797, 0.312, 0.9931], ["O", 0.1174, 0.0747, 0.4154], ["O", 0.6736, 0.6571, 0.4804], ["O", 0.7306, 0.379, 0.5457], ["O", 0.8602, 0.0131, 0.8649], ["O", 0.3364, 0.7605, 0.3911], ["Sc", 0.514, 0.1443, 0.1453], ["Sc", 0.7677, 0.0099, 0.3341], ["Sc", 0.7792, 0.7968, 0.5429], ["Zr", 0.8993, 0.1808, 0.8069], ["O", 0.434, 0.2314, 0.4853], ["O", 0.0662, 0.2669, 0.8535], ["Sc", 0.0279, 0.9597, 0.5718], ["Zr", 0.882, 0.7922, 0.1484], ["O", 0.2042, 0.9695, 0.6893], ["Sc", 0.1821, 0.4828, 0.1547], ["O", 0.9097, 0.6395, 0.7987], ["Sc", 0.3609, 0.9016, 0.2817], ["O", 0.7461, 0.8657, 0.0196], ["O", 0.6127, 0.8832, 0.5365], ["O", 0.2159, 0.5979, 0.0111], ["Sc", 0.4006, 0.3609, 0.9707], ["Zr", 0.8696, 0.5181, 0.9295], ["O", 0.7904, 0.3715, 0.8406], ["Sc", 0.7549, 0.5579, 0.2069], ["O", 0.6533, 0.4387, 0.3042], ["O", 0.21, 0.9299, 0.1798], ["O", 0.4985, 0.9865, 0.7339], ["O", 0.3625, 0.1004, 0.25], ["O", 0.166, 0.6396, 0.2521], ["O", 0.8807, 0.9373, 0.4801], ["O", 0.309, 0.4754, 0.567], ["Zr", 0.0397, 0.2588, 0.337], ["O", 0.3447, 0.218, 0.8023], ["O", 0.7507, 0.8313, 0.2749], ["O", 0.553, 0.3274, 0.8719], ["Sc", 0.0366, 0.2781, 0.0466], ["Sc", 0.6646, 0.34, 0.7133], ["Sc", 0.1487, 0.7641, 0.1046], ["O", 0.1992, 0.3106, 0.3883], ["O", 0.7332, 0.804, 0.7258], ["O", 0.3255, 0.4683, 0.2466], ["Zr", 0.3964, 0.3181, 0.6503], ["O", 0.4677, 0.6969, 0.8237], ["O", 0.8994, 0.6369, 0.2603], ["Zr", 0.2899, 0.1572, 0.4202]]}, "run_times": ["r²SCAN and HSE06 on the channel's crystal in our DFT code (8 atoms): 118 s on 16 vCPUs (AMD EPYC).", "melt, quench and vibrations of the glass with PET-MAD, 6 runs (106 atoms): 1,448 to 1,593 s each on 4 vCPUs (AMD EPYC, Intel Xeon).", "r²SCAN relaxation of the glass in our DFT code, 6 runs (106 atoms): 140 to 406 s each on 16 vCPUs (AMD EPYC, Intel Xeon).", "levels of the glass in our DFT code, once with HSE06 and twice with dielectric-dependent PBE0, 6 runs (106 atoms): 230 to 471 s each on 16 vCPUs (AMD EPYC, Intel Xeon).", "melt and quench of the insulator on the channel with PET-MAD, 10 runs (251 atoms): 441 to 1,296 s each on 16 vCPUs (AMD EPYC, Intel Xeon).", "r²SCAN relaxation of the stack in our DFT code, 10 runs (251 atoms): 242 to 664 s each on 16 vCPUs (AMD EPYC, Intel Xeon)."]}